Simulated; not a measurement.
{"step": "CH3C(CH2)NCCH3* → CH3CNC(CH2)CH2* + H*", "face": "CoSi₂(110)", "about": "Part of a network of reactions for the thermal atomic layer deposition of CoSi2 on itself. The slab was cut from the crystal at rev-vdW-DF2's lattice (a = 5.349 Å), and is 7.6 Å thick, with its lowest 60% of atoms held and Co and Si outermost. In rev-vdW-DF2 its surface energy is 16% above that of the lowest face that was tried, (111), at chemical potentials midway between those of the film's equilibria with its two neighbouring solids. In rev-vdW-DF2's tests of this slab with Cl, CO and an adatom, a finer k-mesh than the energies' moved an energy of adsorption by up to 0.03 eV (1.8%), a wider cell (where the site was the same) by 0.02 eV (1.3%), and more held layers by 0.03 eV (1.8%), where the percentages are of those energies' mean size.", "method": "Plane-wave PAW DFT in our DFT code. rev-vdW-DF2 made the structures and vibrations, from starts that learned potentials proposed, and r²SCAN+rVV10, optB88-vdW and RPBE are single points on those structures. optB88-vdW is close kin to rev-vdW-DF2, so their agreement shows little, and RPBE has no dispersion, so it binds large fragments too weakly. A star marks what is adsorbed. Each fragment is alone in its cell on a clean face, where a film that grows is crowded and rough. Energies are electronic, with no zero-point energy unless they say so. The slab is Co30Si60, with its lowest 54 atoms held, in a cell of 1.21 nm² by 25 Å, with a dipole correction. Its k-mesh is 2×2 shifted for structures and 3×3 shifted for energies, which are extrapolated from a Gaussian smearing of 0.2 eV. Each energy had a search for lower electronic states. rev-vdW-DF2's also tested for a magnet, and the other methods have spin only where it found one. Wavenumbers are with the slab held still, so by the reduced mass the stretch of a bond to one of its atoms is too low, by up to about half where that atom is much the lighter. Reactants and products are each at their lowest found, and apart, from runs that aren't among those timed here. Atoms count as bonded within 1.22 times the sum of their covalent radii plus 0.1 Å, and hollows of different stacking aren't told apart.", "search": "The learned potential PET-MAD began 18 scans and 40 guesses with the bonds half made, and refined the lowest, which it also tried at 24 other places. Another learned potential climbed from 32 copies of the lowest tops. DFT tried 2 of the lowest paths, and a lower one may exist. Moves between sites and conformers are taken to be faster than the step. One calculator jumped between all these structures, which is the likely cause of any warning on its trajectory's energy.", "known_errors": ["Against 15 barriers of small molecules on Ru, Rh, Ir and NiAl, derived from measurements (three are those of functionals that match molecular beams, one of them RPBE), the mean absolute error was 0.41 eV (46% of the mean size) in rev-vdW-DF2, 0.50 (55%) in r²SCAN+rVV10, 0.35 (39%) in optB88-vdW and 0.16 (18%) in RPBE. On average rev-vdW-DF2 put the 7 from the gas 0.56 eV (77%) too low, the 5 splittings on the surface 0.29 eV (31%) too low and the 3 recombinations 0.28 eV (22%) too high. In rev-vdW-DF2, 29 differences between them of over 0.2 eV (0.87 on average) were 58% off, and 86% had the right sign. So rev-vdW-DF2 missed our pass mark (0.2 eV and 25%, with differences under 50% off and 85% right in sign). RPBE met it. Trends between faces are barely tested. No measured case had a halogen, a precursor or a large ligand, or was on Mo or a silicide.", "A random 162 steps were searched again on PET-MAD alone, about three times as hard and from another seed. In rev-vdW-DF2 its top was over 0.1 eV lower (about 14% of a typical barrier) in 24, and that much higher in 11. Only 10 of the lower ones were converged saddles that lead to the products, and those were at most 0.5 eV lower.", "As a test of the program alone, VASP made r²SCAN+rVV10 single points on the same structures for 1099 steps of smaller fragments without spin. Its barriers differed from our DFT code's by a mean 0.004 eV (0.6% of their mean size), and by at most 0.03."], "outcome": "The top is a saddle that was converged on DFT's forces, with a negative curvature along its mode. DFT relaxations from its two sides gave the structures before and after it. Those could stop at 0.05 eV/Å, so either may be a shelf and no true minimum.", "top_above_the_reactants_eV": {"rev-vdW-DF2": 0.63, "r²SCAN+rVV10": 0.45, "optB88-vdW": 0.82, "RPBE": 0.81, "range": "0.37 eV, 55% of their mean size (0.37 eV without RPBE)"}, "reaction_energy_eV": {"rev-vdW-DF2": 0.1, "r²SCAN+rVV10": -0.12, "optB88-vdW": 0.21, "RPBE": 0.32, "range": "0.44 eV, 235% of their mean size (0.33 eV without RPBE)", "signs": "differ"}, "rates": {"about": "By transition-state theory, at kT/h over the highest in free energy of the top and the two sides, with no tunnelling, diffusion or count of equivalent paths. Where two fragments meet, a constant is per site, and is to be multiplied by both coverages. The adsorbate's atoms vibrate harmonically on a rigid slab, with imaginary modes and those under 50 cm⁻¹ raised to that, which understates the entropy of what is loosely bound.", "°C": [200, 300, 400], "forward": {"rev-vdW-DF2_zero_point_change_to_the_top_eV": -0.16, "rev-vdW-DF2_prefactor_over_the_top_at_300_°C_per_s": "8.5e+12", "log10_rate_constant_per_s": {"rev-vdW-DF2": [7.8, 8.7, 9.4], "r²SCAN+rVV10": [9.8, 10.4, 10.8], "optB88-vdW": [5.8, 7.1, 8.0], "RPBE": [5.9, 7.2, 8.1], "range": [4.0, 3.3, 2.8], "range_without_RPBE": [4.0, 3.3, 2.8]}}, "backward": {"rev-vdW-DF2_zero_point_change_to_the_top_eV": -0.02, "rev-vdW-DF2_prefactor_over_the_top_at_300_°C_per_s": "4.2e+13", "log10_rate_constant_per_s": {"rev-vdW-DF2": [8.1, 9.2, 9.9], "r²SCAN+rVV10": [7.8, 8.9, 9.6], "optB88-vdW": [7.2, 8.4, 9.3], "RPBE": [8.6, 9.5, 10.2], "range": [1.4, 1.1, 0.9], "range_without_RPBE": [0.9, 0.8, 0.6]}}}, "in_rev-vdW-DF2": {"apart": {"CH3C(CH2)NCCH3*": "C to 1 Si; N to 1 Co; C to 2 Si", "CH3CNC(CH2)CH2*": "C to 1 Co and 1 Si; C to 1 Si; N to 1 Co; C to 2 Si", "H*": "H to 1 Co and 1 Si"}, "along_the_path": {"before": {"eV_against_the_top_on_the_structures_mesh": -0.09, "parting_C5–H6_Å": 1.19, "bonded": "C to 1 Si (×2); C to 1 Co (×2); H to 1 Co; N to 1 Si"}, "top": {"eV_against_the_top_on_the_structures_mesh": 0.0, "parting_C5–H6_Å": 1.48, "bonded": "C to 1 Si (×2); C to 1 Co (×2); H to 1 Co; N to 1 Si"}, "after": {"eV_against_the_top_on_the_structures_mesh": -0.31, "parting_C5–H6_Å": 2.28, "bonded": "C to 1 Si (×2); C to 1 Co (×2); H to 1 Co and 1 Si; N to 1 Si"}}, "at_the_top": {"bonds_to_the_slab_Å": {"C1–Si(s)": [1.94], "C4–Co(s)": [2.11], "C5–Co(s)": [2.12], "H6–Co(s)": [1.56], "N9–Si(s)": [1.84], "C10–Si(s)": [1.88]}, "own_bonds_Å": {"C1–C4": 1.5, "C4–C5": 1.44, "C4–N9": 1.45, "N9–C10": 1.35, "C10–C11": 1.5}, "bader_charge_e": -1.83, "bader_charges_e": {"C1": -0.57, "C4": 0.2, "C5": -0.08, "N9": -1.41, "C10": -0.17, "C11": 0.02}, "work_function_eV": {"clean": 5.09, "with_it": 4.17}, "d_band_centre_of_the_bonded_atoms_when_clean_eV": -1.17, "largest_move_of_a_slab_atom_Å": 0.31, "wavenumbers_cm-1": "786i 84 112 175 190 210 248 318 355 382 406 421 487 517 587 654 716 795 881 936 973 1007 1028 1058 1105 1116 1211 1293 1317 1344 1374 1410 1419 1421 1808 2906 2962 2969 2992 3020 3026 3077", "structure_Å": "C1 0.00 0.00 1.82; H2 1.03 0.29 2.06; H3 -0.33 -0.77 2.54; C4 -0.98 1.14 1.76; C5 -2.30 1.01 2.32; H6 -3.40 0.77 1.36; H7 -2.76 1.94 2.68; H8 -2.47 0.14 2.95; N9 -0.54 2.45 1.33; C10 0.67 3.03 1.51; C11 1.39 2.93 2.82; H12 2.38 3.40 2.76; H13 0.79 3.46 3.59; H14 1.52 1.90 3.18; Si(s) -0.31 -0.66 0.02; Co(s) -2.34 0.70 0.22; Si(s) -1.58 2.96 -0.08; Si(s) 1.16 3.98 -0.03"}}, "doubts": ["Some of these results are doubtful; see the notes after them."], "notes_on_the_results": {"doubts": ["CH3C(CH2)NCCH3* moves distant atoms of the slab by up to 0.46 Å, so its energy may include a change of the face itself.", "CH3CNC(CH2)CH2* moves distant atoms of the slab by up to 0.48 Å, so its energy may include a change of the face itself."]}, "run_times": ["a search for a fragment's poses with the learned potential PET-MAD (104 atoms): 1,129 s on 16 vCPUs (AMD EPYC).", "a search for a step's saddles with the learned potential PET-MAD (104 atoms): 1,567 s on 16 vCPUs (AMD EPYC).", "rev-vdW-DF2 search for a saddle and its ends in our DFT code, with the learned potential PET-MAD choosing the steps (104 atoms): 463 s on 16 vCPUs (AMD EPYC).", "rev-vdW-DF2 relaxation of a slab in our DFT code (90 atoms): 25 s on 16 vCPUs (AMD EPYC).", "rev-vdW-DF2 single point on a slab in our DFT code, with a search for lower electronic states, 3 runs (90 to 104 atoms): 59 to 470 s each on 16 vCPUs (AMD EPYC, Intel Xeon).", "r²SCAN+rVV10 single point on a slab in our DFT code, with a search for lower electronic states, 2 runs (90 to 104 atoms): 132 to 137 s each on 16 vCPUs (AMD EPYC).", "optB88-vdW single point on a slab in our DFT code, with a search for lower electronic states, 2 runs (90 to 104 atoms): 53 to 154 s each on 16 vCPUs (AMD EPYC, Intel Xeon).", "RPBE single point on a slab in our DFT code, with a search for lower electronic states, 2 runs (90 to 104 atoms): 38 to 90 s each on 16 vCPUs (AMD EPYC, Intel Xeon).", "searches for saddles and their ends with a learned potential, and not DFT (104 atoms): 24 s on one shared H100.", "rev-vdW-DF2 force constants of an adsorbate by finite differences in our DFT code, 3 runs (104 atoms): 381 to 780 s each on 16 vCPUs (AMD EPYC)."]}